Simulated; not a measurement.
{"formula": "Sb2Se3", "space_group": "Fdd2", "property": "relaxed structure and formation energy", "method": {"name": "r²SCAN+rVV10", "program": "dft", "known_error": "On compounds with a large volume per atom in our tests, it missed measured formation enthalpies by 0.06 eV per atom and volumes by 1.7% on average. Its competing phases and elements may have used any of our builds. Put on one zero, their energies agreed within 0.13 meV per atom in nine of ten, but about one magnetic run in fifty ended in another state."}, "notes": ["The values with spin–orbit coupling rest on a further run, with no atom moved. All the others leave it out.", "The hull is built from a list of measured and predicted phases of these elements, in the same method. Most of those were relaxed by a learned potential and then loosely by DFT, which in a few left the potential's cell as it was.", "A label such as Se1 counts that element's sites, in the structure's order.", "The formation energy is relative to rhombohedral Sb and trigonal Se.", "Its two gaps alone don't show whether spin–orbit coupling has inverted the bands.", "With spin–orbit coupling a gap in r²SCAN+rVV10 is usually too narrow, unless the bands are inverted, so it needn't be nearer the real one than the gap without."], "caution": "Some of these results are doubtful; see the notes after them.", "values": {"formation_energy_eV_per_atom": -0.182, "energy_above_hull_meV_per_atom": 107, "cohesive_energy_eV_per_atom": 2.92, "band_gap_eV": 0.3, "gap_is_direct": true, "least_direct_gap_eV": 0.3, "density_g_per_cm3": 5.61, "volume_Å3_per_atom": 28.44, "magnetic_order": "none", "formation_energy_with_spin_orbit_eV_per_atom": -0.174, "band_gap_with_spin_orbit_eV": 0.17, "least_direct_gap_with_spin_orbit_eV": 0.18, "dimensions_of_bonding": 3, "is_polar": true, "nearest_neighbours_Å": {"Sb–Se": 2.66}, "neighbours": {"Sb": "6 Se at 2.66 to 3.18 Å [SbSe₆ octahedron, uneven bonds, angles 73 to 111°]", "Se1": "4 Sb (2 at 2.85 and 2 at 3.04 Å)", "Se2": "4 Sb at 2.66 to 3.18 Å"}, "shortest_distances_of_other_pairs_Å": {"Sb–Sb": 3.53}, "lowest_mixture_of_other_formulas": [{"formula": "SbSe2", "space_group": "C2/m", "share_of_atoms": 0.514, "formation_energy_eV_per_atom": -0.242, "structure_is_by_analogy": true}, {"formula": "Sb8Se9", "space_group": "R-3m", "share_of_atoms": 0.486, "formation_energy_eV_per_atom": -0.235, "structure_is_by_analogy": true}], "energy_above_that_mixture_meV_per_atom": 56}, "measured": ["Measured on Sb2Se3 (Pnma): band gap 1.16 eV (indirect, optical absorption threshold).", "Measured on Sb2Se3 (phase not stated): band gap 1.2 eV (direct, approximate).", "Measured on Sb2Se3 (orthorhombic, Pnma): band gap 1.2 eV.", "Measured on Sb2Se3 (Pnma): cohesive energy 2.82 eV per atom (heats of formation).", "Measured on Sb2Se3 (orthorhombic, Pnma): density 5.81 g/cm³.", "Measured on Sb2Se3 (orthorhombic, Pnma): density 5.81 g/cm³ (298 K).", "Measured on Sb2Se3 (Pnma): formation enthalpy -127.9 kJ/mol, or -0.2651 eV/atom (powder, 298.15 K, direct-synthesis block calorimetry).", "Measured on Sb2Se3 (Pnma): formation enthalpy -0.2668 eV/atom (298.15 K, weighted average of two determinations, calorimetry).", "Measured on Sb2Se3 (Pnma): formation enthalpy -128 kJ/mol (at 298.15 K, by direct synthesis calorimetry).", "Measured on Sb2Se3 (orthorhombic, Pnma): smallest direct gap 1.17 eV (298 K).", "Measured on Sb2Se3 (phase not stated): smallest direct gap 1.17 eV (polycrystal, stoichiometric).", "Measured on Sb2Se3 (Pnma): volume 27.09 Å³/atom (diffraction).", "Measured on Sb2Se3 (Pnma): volume 26.92 Å³/atom (diffraction)."], "structure": {"cell": {"a": 12.58, "b": 13.102, "c": 6.902}, "sites": [["Sb", "16b", 0.1213, 0.1967, 0], ["Se", "8a", 0, 0, 0.0743], ["Se", "16b", 0.0502, 0.1352, 0.6148]], "relaxed_in": "r²SCAN+rVV10", "before_relaxation": {"source": "a calculated one from the Alexandria database", "space_group": "Fdd2", "cell": {"a": 12.461, "b": 13.069, "c": 7.696}, "sites": [["Sb", "16b", 0.1201, 0.1957, 0], ["Se", "8a", 0, 0, 0.0492], ["Se", "16b", 0.0537, 0.142, 0.643]]}}, "notes_on_the_results": {"notes": ["A learned potential took the relaxation's first steps, and DFT finished it. Its relaxation looked for no distortion of lower symmetry, except any that an order of spins or orbitals brings. A separate calculation of its harmonic phonons, in the same method, gave an imaginary mode. That may mean that the crystal would distort at 0 K. These values are for the structure as given.", "With a gap as narrow as this crystal's, r²SCAN+rVV10 can put the wrong valley lowest, as it does in Ge.", "Through its 6 Se, Sb shares faces with 3 Sb, edges with 2 Sb, and corners with 5 Sb (Sb–Se–Sb 104 to 161°).", "The crystal lies 107 meV per atom above another structure of this formula, a measured one (COD 1537807) in space group Pnma, whose strongest bonds, judged by their lengths, form chains. That structure has a formation energy of −0.289 eV per atom and 27.5 Å³ per atom, and is listed with 20 atoms in its primitive cell. On its own mesh of k-points, that structure's gap is 1.1 eV in r²SCAN+rVV10.", "No moments survive from a start with parallel spins.", "The band gap is direct, at a point near k = (0, 0.87, 0). Here k is in the reciprocal axes of the conventional cell.", "In r²SCAN+rVV10, a gap as narrow as this crystal's is often half the real one, or less."]}, "run_times": {"relaxation_and_ground_state": ["The learned potential PET-MAD, first guess at the structure, which DFT may not use (10 atoms): 11 s on 4 vCPUs (Intel Xeon).", "r²SCAN+rVV10 single point, 3 runs (10 atoms): from 8 s (45 k-points) to 20 s (160 k-points) on 4 vCPUs (AMD EPYC), summing to 44 s.", "r²SCAN+rVV10 relaxation, 2 runs (10 atoms): 9 s (96 k-points, 2 steps) and 17 s (4×4×4 k-mesh, 10 steps) on 16 vCPUs (AMD EPYC).", "r²SCAN+rVV10 single point with band energies, 4 runs (10 atoms, 96 k-points): from 11 s (bands at 51 k-points) to 15 s (bands at 96 k-points) on 16 vCPUs (AMD EPYC), summing to 49 s.", "r²SCAN+rVV10 single point with band energies (10 atoms, 96 k-points, bands at 29 k-points): 20 s on 4 vCPUs (AMD EPYC).", "r²SCAN+rVV10+SOC single point with band energies, 2 runs (10 atoms, 45 k-points): 16 s (bands at 12 k-points) and 16 s (with a search for the band edges over many further k-points) on 16 vCPUs (AMD EPYC).", "Together these used 34 vCPU-minutes."]}}